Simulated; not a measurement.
{"material": "A free film of polar orthorhombic (Pca2₁) HfO2 with (011) faces, 8 layers of cations thick, at its crystal's own lattice, with 1 × (H2O taken up) on each face of the cell", "series": ["A free film of polar orthorhombic (Pca2₁) HfO2 with (011) faces, 8 layers of cations thick, at its crystal's own lattice, with both faces ended alike. What changes is the ending.", "A free film of HfO2 with faces that come from the fluorite cube's {110}, 8 layers of cations thick, at its crystal's own lattice, with 1 × (H2O taken up) on each face of the cell. What changes is the phase and its face.", "A free film of a compound in the phase polar orthorhombic (Pca2₁) with (011) faces, 8 layers of cations thick, at its crystal's own lattice, with 1 × (H2O taken up) on each face of the cell. What changes is the compound.", "A free film of polar orthorhombic (Pca2₁) HfO2 with (011) faces, 8 layers of cations thick, at its crystal's own lattice, with n × (H2O taken up) on each face of the cell. What changes is the number n.", "A free film of polar orthorhombic (Pca2₁) HfO2 with (011) faces, 8 layers of cations thick, at its crystal's own lattice, with 1 × (H2O taken up) on each face of the cell. What changes is what cancels the polarisation's bound charge."], "method": "Plane-wave PAW DFT in VASP 6.6.1, with static nuclei and a 600 eV cutoff, on a neutral periodic film of Hf16O34H4 with 14 Å of vacuum and a dipole correction. It was cut from the crystal's r²SCAN+rVV10 structure (indexed on a cell of 5.225, 5.015 and 5.038 Å at 90.0°, 90.0° and 90.0°), with a face of 5.225 × 7.108 Å at 90.0°. Energies are on a 2×1 k-mesh that is shifted off Γ. Levels are on a 2×2 one with Γ, which can miss a band's edge, and so are HSE06's energies, as differences from r²SCAN+rVV10's. One-shot HSE06 is HSE06's energy and levels on r²SCAN+rVV10's orbitals, without self-consistency. There is no vibrational energy, substrate or electrode. The learned potential PET-MAD, with an electrostatic term of ours, relaxed 954 arrangements of a face on 1 cut of the crystal, with the inside held, and then 48 whole films. It also relaxed 2 starts made from the forms that like films take at another thickness or strain, in a smaller cell or in a like compound. With steps from PET-MAD, r²SCAN+rVV10 relaxed 4 structures, and this is the lowest that keeps the phase. The others ended +0.07, +0.10 and -0.49 eV from it. No larger cell was searched, and no other phase unless this film or a like one fell into it. Every atom was free, with no symmetry. The other functionals' values are single points on that structure and on its crystal's. By our own marks, a film keeps its phase if at most a twentieth of its middle layers' bonds break, as few are new, and as vectors they lie within 0.35 Å of the crystal's on average. A bond that moves by over 1.2 Å counts as broken.", "known_errors": ["r²SCAN+rVV10's adsorption energies of water, with no vibrations, against 10 heats measured on oxides' powders: 39% off on average (our mark is 25%), and 10 are too large in size; the changes between them are 59% off (mark 50%), and 26 of 33 go the right way. This missed our marks.", "r²SCAN+rVV10's adsorption energies of water and ammonia, with no vibrations, against 6 from thermal desorption off single faces of TiO2 and MgO: 24% off on average (our mark is 25%), and 5 are too large in size; the changes between them are 40% off (mark 50%), and 6 of 6 go the right way. This met our marks.", "r²SCAN+rVV10's surface energies with water, against 7 measured on powders: 62% off on average (our mark is 25%), and 0 are too large in size; the changes between them are 92% off (mark 50%), and 13 of 17 go the right way. This missed our marks.", "The crystals' ionisation energies in HSE06, one-shot or self-consistent, against 9 from photoemission on oxides and GaN: 7% off on average (our mark is 10%), and 3 are too large in size; the changes between them are 71% off (mark 50%), and 24 of 27 go the right way. This missed our marks.", "A search with twice the effort, from another seed, found a lower form, by over 0.02 J/m², in 3 of 34 films with an ending or moved ions that keep their phase. The largest gain was 0.09 J/m², or 8% of their mean surface energy.", "The records give the forms so found, but a film with no such start may have missed as much.", "With hydrogen on the faces, the levels depend on which of several nearly tied arrangements is lowest. In 33 of our first 94 watered films with several forms, those within 0.1 eV of each other differed by over 0.5 eV in the vacuum's step, and by up to 1.9 eV, or 30% of an ionisation energy.", "In PBEsol, Quantum ESPRESSO's energies for each area differ from VASP's by 1.1% on average, in 82 of our bare films.", "On average over the 348 of our bare HfO2 films that had both, one-shot HSE06 differs from self-consistent HSE06 by 0.3% in the energy for each area, +0.05 eV (+0.6%) in the ionisation energy and +0.13 eV (+2.5%) in the gap.", "Another code, our DFT code, with its own PAW files, puts the polar, antipolar and tetragonal crystals' r²SCAN+rVV10 energies over the monoclinic's within 2.1 meV per cation of VASP's, and within 3.5%."], "doubts": ["Some of these results are doubtful; see the notes after them."], "thickness_at_the_crystal's_density_nm": 1.42, "r²SCAN+rVV10_phase": "Of the 81 bonds that its middle has as cut, it has broken 0, and it has made 1 new. As vectors they lie 0.17 Å from the crystal's. The coordination there is 6.5. So it keeps its phase. It is only metastable, as another film that was found lies 0.49 eV a cell (31 meV per cation) lower in r²SCAN+rVV10, at the same lattice. Of the 81 bonds that that one's middle has as cut, it has broken 9, and it has made 9 new. As vectors they lie 0.63 Å from the crystal's. The coordination there is 6.3. So it has left its phase, as it was cut. Of the compound's crystals that we calculated, each turned and strained to fit, the nearest to its middle is tetragonal (P4₂/nmc), with the atoms a root-mean-square 0.22 Å off, and the next is cubic P-43m (the rhombohedral R3m phase before any strain), at 0.29 Å. That is no close fit.", "energies": {"about": "The film's energy over that of its crystal and the gases, for the area of its two faces, so it's their mean. The cell takes up 2 H2O, as free molecules at 0 K.", "excess_energy_J_per_m2": {"r²SCAN+rVV10": 1.238, "r²SCAN": 1.026, "PBEsol": 0.943, "LDA": 1.026, "one-shot HSE06": 0.926, "spread_as_percent_of_the_main_value": 25}, "the_compound's_usual_phase": "monoclinic (P2₁/c)", "the_film's_energy_over_that_phase's_crystal_and_the_gases_meV_per_cation": {"r²SCAN+rVV10": 403.4, "r²SCAN": 358.8, "PBEsol": 333.2, "LDA": 345.9, "one-shot HSE06": 340.2}, "its_own_crystal's_part_of_that_meV_per_cation": {"r²SCAN+rVV10": 44.8, "r²SCAN": 61.7, "PBEsol": 60.0, "LDA": 48.6, "one-shot HSE06": 71.9}, "coverage": "2.69 × (H2O taken up) per nm²", "energy_of_the_change_from_the_bare_film_eV": {"for": "each (H2O taken up)", "r²SCAN+rVV10": -2.129, "r²SCAN": -1.999, "PBEsol": -1.878, "LDA": -2.21, "one-shot HSE06": -1.865, "methods_agree_on_the_sign": "yes"}}, "r²SCAN+rVV10_stress": {"about": "The film's stress beyond its crystal's, as the mean of its two faces. It's positive where a face would shrink, and x is along the cell's first axis.", "excess_stress_N_per_m": {"xx": -1.34, "yy": 0.46, "xy": -0.07}}, "r²SCAN+rVV10_polarisation": {"the_crystal's_bound_charge_by_formal_charges": "0.91 e on each face of the cell (39 μC/cm²), positive on the bottom", "cations'_mean_shift_against_the_anions_along_x_y_and_the_normal_A": {"in_the_crystal": [0.0, 0.204, -0.203], "in_the_film's_middle": [-0.003, 0.199, -0.065]}, "about_that_shift": "The film's is the crystal's, plus the mean change in each middle cation's offset from the centre of the 8 anions that are its nearest in the unstrained crystal.", "that_shift_in_the_middle_along_the_crystal's_as_percent_of_it": 65}, "levels_eV": {"the_top's_vacuum_over_the_bottom's": {"r²SCAN+rVV10": 2.39, "r²SCAN": 2.4, "PBEsol": 2.18, "LDA": 2.17}, "about_the_edges": "Against the vacuum beside each face. The film's own edges are its last filled and first empty levels, wherever in the film they lie. The crystal's edges are those of the bulk, placed by the mean potential at the middle layers' cations, so they leave out surface states and confinement.", "the_film's_own_edges": {"r²SCAN+rVV10": {"top": {"ionisation_energy": 7.34, "electron_affinity": 4.2}, "bottom": {"ionisation_energy": 4.95, "electron_affinity": 1.81}, "gap": 3.14}, "one-shot HSE06": {"top": {"ionisation_energy": 8.15, "electron_affinity": 3.79}, "bottom": {"ionisation_energy": 5.76, "electron_affinity": 1.39}, "gap": 4.37}}, "the_crystal's_edges": {"r²SCAN+rVV10": {"top": {"ionisation_energy": 8.22, "electron_affinity": 3.21}, "bottom": {"ionisation_energy": 5.83, "electron_affinity": 0.82}, "gap": 5.01}, "one-shot HSE06": {"top": {"ionisation_energy": 8.98, "electron_affinity": 2.7}, "bottom": {"ionisation_energy": 6.58, "electron_affinity": 0.31}, "gap": 6.27}}, "change_in_the_crystal's_ionisation_energy_from_the_bare_film_as_the_faces'_mean": {"r²SCAN+rVV10": 0.68, "one-shot HSE06": 0.67, "methods_agree_on_the_sign": "yes"}, "a_triplet's_energy_over_this_state_in_r²SCAN+rVV10": "about 4.9. "}, "r²SCAN+rVV10_structure": {"about": "Coordinations are Hoppe's effective ones, with their weighted bond lengths. An anion's charge is Bader's, with its hydrogens'. A face's anions are those down to 1.2 Å under its outer layer of cations.", "space_group_within_0.05_A": "P1", "its_cut_leaves_two_like_faces": false, "the_crystal": {"coordination": 6.8, "bond_A": 2.131, "bader_charge_e": 2.66, "anions": ["4 O on 3 cations at 2.10 Å, -1.32 e", "4 O on 4 cations at 2.17 Å, -1.34 e"]}, "layers_of_cations_from_the_top": {"coordination": [5.7, 6.4, 6.6, 6.4, 6.5, 6.4, 6.9, 5.8], "bond_A": [2.087, 2.122, 2.119, 2.114, 2.118, 2.11, 2.138, 2.084], "bader_charge_e": [2.64, 2.65, 2.66, 2.66, 2.66, 2.65, 2.66, 2.61]}, "spacings_between_them_A": [1.584, 1.902, 1.704, 1.866, 1.72, 1.97, 1.445], "their_changes_from_the_crystal's_percent": [-10.9, 7.0, -4.1, 5.0, -3.2, 10.9, -18.7], "each_face's_anions_and_any_foreign_ones_inside": {"top": ["1 O on 2 cations at 2.02 Å, -1.27 e", "3 O on 3 cations at 2.08 Å, -1.29 e", "1 OH on 1 cation at 1.95 Å, -0.63 e", "1 OH on 2 cations at 2.19 Å, -0.70 e"], "bottom": ["3 O on 3 cations at 2.11 Å, -1.31 e", "1 OH on 1 cation at 2.01 Å, -0.67 e", "1 OH on 2 cations at 2.18 Å, -0.70 e"]}, "cell_A": [[5.225, 0.0, 0.0], [0.0, 7.108, 0.0], [0.0, 0.0, 31.3]], "fractional_positions": {"H": "0.5397 0.1407 0.7770; 0.1650 0.9311 0.7160; 0.6999 0.7075 0.2751; 0.7870 0.9763 0.2230", "O": "0.5626 0.2431 0.7575; 0.3506 0.9501 0.7124; 0.2768 0.5019 0.6971; 0.8479 0.8871 0.6949; 0.7477 0.4619 0.6879; 0.1414 0.2134 0.6556; 0.6313 0.1456 0.6403; 0.2390 0.7530 0.6389; 0.7362 0.7069 0.6278; 0.3517 0.4682 0.5945; 0.8654 0.3926 0.5847; 0.2666 0.0047 0.5812; 0.7686 0.9650 0.5745; 0.1432 0.7203 0.5377; 0.6423 0.6531 0.5256; 0.2304 0.2529 0.5231; 0.7275 0.2154 0.5182; 0.3641 0.9674 0.4818; 0.8712 0.9058 0.4676; 0.2905 0.5044 0.4665; 0.7833 0.4665 0.4625; 0.1443 0.2213 0.4255; 0.6354 0.1494 0.4094; 0.2349 0.7545 0.4082; 0.7295 0.7173 0.4031; 0.8516 0.4043 0.3613; 0.3291 0.4710 0.3581; 0.2702 0.0123 0.3532; 0.7695 0.9650 0.3430; 0.1928 0.7349 0.3027; 0.6942 0.6282 0.3005; 0.2763 0.2433 0.2916; 0.7919 0.2426 0.2912; 0.8873 0.9000 0.2420", "Hf": "0.4703 0.2506 0.6973; 0.5390 0.7167 0.6855; 0.0315 0.4891 0.6442; 0.9591 0.9764 0.6373; 0.4638 0.7461 0.5806; 0.5301 0.2273 0.5794; 0.9713 0.4748 0.5257; 0.0292 0.9978 0.5254; 0.4776 0.2409 0.4671; 0.5408 0.7309 0.4648; 0.0350 0.5002 0.4151; 0.9685 0.9851 0.4069; 0.4716 0.7543 0.3525; 0.5476 0.2286 0.3437; 0.0410 0.4659 0.3083; 0.0353 0.0124 0.2955"}}, "notes_on_the_results": {"doubts": ["By formal charges, the crystal's polarisation and any moved ions leave over 11 μC/cm² on each face. So its energy and stress include those of the field and the changed polarisation throughout it, and aren't its faces' own.", "Any faces with which it leaves its phase are passed over, so its faces needn't be those that it has at other thicknesses.", "The bare film that its change counts from is only metastable, 0.36 J/m² over one that has left the phase, in r²SCAN+rVV10.", "No barrier towards the lower film was calculated, so this one may only rest on a shoulder on the way there."]}, "run_times": ["a crystal's r²SCAN+rVV10 relaxation in VASP, with steps from PET-MAD, 6 runs (12 atoms): 264 to 519 s each on 8 vCPUs (AMD EPYC).", "a search of the faces with the learned potential PET-MAD, 5 runs (48 to 54 atoms): 299 to 660 s each on 16 vCPUs (AMD EPYC, Intel Xeon).", "a film's r²SCAN+rVV10 relaxation in VASP, with steps from PET-MAD, 11 runs (48 to 54 atoms): 519 to 2,194 s each on 16 vCPUs (AMD EPYC, Intel Xeon).", "relaxations with the learned potential PET-MAD, 3 runs (48 to 54 atoms): 43 to 75 s each on 8 vCPUs (AMD EPYC).", "a film's single points in VASP, in r²SCAN+rVV10, r²SCAN, PBEsol and the LDA, with Bader's charges by critic2, 2 runs (48 to 54 atoms): 600 to 607 s each on 16 vCPUs (Intel Xeon).", "a film's r²SCAN+rVV10 single point in VASP, as a triplet (54 atoms): 2,595 s on 16 vCPUs (AMD EPYC).", "a film's one-shot HSE06 single point in VASP, after one in r²SCAN+rVV10, 2 runs (48 to 54 atoms): 608 to 819 s each on 16 vCPUs (AMD EPYC, Intel Xeon).", "a crystal's single points in VASP, in r²SCAN+rVV10, r²SCAN, PBEsol and the LDA, with Bader's charges by critic2, 2 runs (12 atoms): 138 to 257 s each on 8 vCPUs (AMD EPYC, Intel Xeon).", "a crystal's one-shot HSE06 single point in VASP, after one in r²SCAN+rVV10, 3 runs (12 atoms): 124 to 135 s each on 8 vCPUs (AMD EPYC, Intel Xeon).", "a crystal's r²SCAN+rVV10 relaxation in VASP, with steps from PET-MAD, 3 runs (12 to 24 atoms): 415 to 482 s each on 16 vCPUs (AMD EPYC).", "a crystal's single points in VASP, in r²SCAN+rVV10, r²SCAN, PBEsol and the LDA, with Bader's charges by critic2 (12 atoms): 176 s on 16 vCPUs (AMD EPYC).", "a film's HSE06 single point in VASP, after one in r²SCAN+rVV10 (48 atoms): 4,595 s on 32 vCPUs (AMD EPYC).", "a crystal's HSE06 single point in VASP, after one in r²SCAN+rVV10 (12 atoms): 711 s on 32 vCPUs (AMD EPYC).", "a molecule's r²SCAN+rVV10 relaxation in VASP, and its single points in the other functionals (3 atoms): 457 s on 16 vCPUs (AMD EPYC)."]}